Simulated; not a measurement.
{"what": "The least recoil energy that knocks InF off a surface, as in sputtering and in the ion step of plasma atomic layer etching", "surface": "bare amorphous InGaZnO₄, then modified (added HF: 7 in the cell, or 6.0 per nm²)", "kick": "It's given to the group InF, led by its In, with ligands that it shared with its neighbours, along the outward normal. All its atoms get the same velocity, whereas a real collision usually hits one. Of a recoil of the In alone, only 86% would be the motion of the group as a whole, so its threshold could be quite different.", "series": "Other records change the material, its ending, the modifier, its coverage, the kicked atoms or the angle.", "method": "Born–Oppenheimer molecular dynamics in plane-wave PAW DFT, with r²SCAN in VASP, a cutoff of 400 eV and no dipole correction. It has Γ alone, Gaussian smearing of 0.08 eV, whose free energy it follows, and the PAW files F, Ga_d, H, In_d, O and Zn.", "search": "The kicked atoms are given one common velocity, and the rest start still, at 0 K. Velocity Verlet moves them on VASP's forces, with no thermostat and a time step that keeps each move under about 0.1 Å. As bonds stretch, the electrons are solved again from spin-polarised starts, and a lower state is taken. A trial near the threshold then goes back to about where that state became the lower. The energy that it still gains is added to the outward motion of the kicked atoms and their ligands. A trial ends once the leading atom has turned back, or has come clear, with whatever it carries, by 2.5 Å more than the covalent radii's sum and at least 4 Å, or by 0.8 Å less once it's over the whole slab and pulled by under 0.2 eV/Å. One that does neither in 1.6 ps or 700 steps, or that nears the slab's next image, counts as not leaving. One that is clear counts as leaving if it has energy to spare. That is its kinetic energy along the normal, less the binding that remains and the numerical drift of the total energy, of which a hot molecule, or one with atoms that weren't kicked, is charged only its rise's share. The binding comes from the slab and the fragment calculated apart, each neutral and as it stands. Kicks are tried until one that takes it off and one that doesn't lie within 6%. That assumes that a stronger kick never does less, which can fail where the atom runs into others or can take them with it. Where that seemed likely, a weaker kick was tried too.", "limits": "This is one site and one direction, and counts only the first flight. What leaves is taken to be neutral, and the electrons stay in their lowest state that was found. Their total spin is free to change, which a real flight may be too quick for, and would then cost more. There are no vibrations, which would spread the threshold, and no spin–orbit coupling, which would lower it for a heavy open-shell atom. It isn't the ion energy at which sputtering begins, since an ion passes on only part of its energy, and that has to be turned outwards.", "check_against_measurements": "Three thresholds in r²SCAN were checked against electron-beam damage. A threshold's largest part is the energy to free an atom, which was checked by 24 elements' cohesive energies, without zero-point or spin–orbit terms. In r²SCAN those are a mean of 0.36 eV (6%) off, and the differences between elements 0.51 eV (25%), of which 94% have the right sign. The three thresholds meet the marks that were set beforehand, and those differences miss theirs, of 20%. Neither check has a surface of this sort, so it's unchecked.", "slab": "Ga₁₂In₁₂Zn₁₂F₇H₁₃O₅₁, over 116 Å². The slab was cut from a glass that the learned potential PET-MAD-S 1.6 quenched from the melt, and that r²SCAN+rVV10 relaxed to zero stress. Its lower part is held, and carries three split water molecules. That potential placed the water, and annealed the slab, and r²SCAN+rVV10 then chose among several forms. Of the surface before its modification: This is one patch of 1.2 nm² of one glass, whose sites differ from each other and from other patches'. The modified layer is the lowest, in r²SCAN+rVV10 in our DFT code, of those that learned potentials proposed after 10,129 trial structures. A plasma leaves a layer that is less ordered, and often thicker. Its lattice is r²SCAN+rVV10's, from our DFT code. Its free atoms were relaxed in r²SCAN in VASP, to a largest force of 0.04 eV/Å.", "threshold_in_r²SCAN": {"eV": 8.67, "between_eV": [8.44, 8.904], "found": "as the middle of those two kicks, to within 2.7%", "the_In_leaves_just_above_it_as": "InF₂(OH)"}, "the_kicked_atoms": {"about": "In r²SCAN, before the kick. Bonds are judged by distance, up to 1.25 times the covalent radii's sum, but none is counted between a compound's cations, and only one for an H on a non-metal. Bader's charges scatter by about 0.1 e between like atoms.", "kicked_mass_Da": 133.8, "depth_of_the_In_under_the_highest_atom_Å": 1.88, "bonds_to_the_rest_Å": {"In–O": [2.09, 2.15, 2.17], "In–F": [2.12, 2.28], "F–Zn": [2.11]}, "bonds_within_the_group_Å": {"In–F": [2.09]}, "in_the_way": "Going straight, a kicked In would pass 1.50 Å from F 90. They're 2.12 Å apart at rest, and their covalent radii sum to 1.99. That atom is carried off too.", "Bader_charges_e": {"the_kicked_In": 2.06, "the_whole_group": 1.3, "mean_of_the_atoms_that_hold_it": {"F": -0.8, "O": -1.27, "Zn": 1.37}}, "the_slab's_gap_on_these_k_points_eV": 2.27}, "frozen_removal_energy": {"about": "The energy to take the kicked atoms far away with every atom frozen, theirs and the slab's, as single points on the r²SCAN structure. The slab and the free atoms are each neutral, and each the lowest that a few starting spins led to. The other methods start from r²SCAN's electronic states, and only rVV10 has long-range dispersion. Nothing relaxes, so it's more than a desorption energy.", "eV": {"r²SCAN": 9.42, "r²SCAN+rVV10": 9.77, "PBEsol": 8.76, "RPBE": 6.88, "HSE06": 9.56}, "the_methods": "agree that it costs energy", "spread_eV": 2.89, "spread_%_of_r²SCAN's": 30.7, "moments_in_r²SCAN_μB": {"free InF": 0, "the slab that is left": 0.34}, "note": "A level of the slab's is partly filled, by the smearing or at only some k-points, so its moment isn't an isolated vacancy's."}, "trials_in_r²SCAN": [{"kick_eV": 8.0, "outcome": "the In turned back", "after_fs": 268, "steps_calculated": 179, "highest_rise_of_the_group's_centre_Å": 3.25, "drift_of_the_total_energy_%_of_the_kick": 3.6}, {"kick_eV": 8.44, "outcome": "the In turned back", "after_fs": 763, "steps_calculated": 509, "highest_rise_of_the_group's_centre_Å": 4.39, "drift_of_the_total_energy_%_of_the_kick": 10.2}, {"kick_eV": 8.904, "outcome": "InF₂(OH) leaves", "after_fs": 522, "steps_calculated": 348, "highest_rise_of_the_group's_centre_Å": 5.42, "binding_that_remains_eV": 0.12, "spare_eV": 0.03, "drift_of_the_total_energy_%_of_the_kick": 6.4}, {"kick_eV": 9.394, "outcome": "InF₂(OH) leaves", "after_fs": 373, "steps_calculated": 249, "highest_rise_of_the_group's_centre_Å": 5.11, "binding_that_remains_eV": 0.15, "spare_eV": 0.21, "drift_of_the_total_energy_%_of_the_kick": 4.3}, {"kick_eV": 9.911, "outcome": "InF₂(OH) leaves", "after_fs": 340, "steps_calculated": 227, "highest_rise_of_the_group's_centre_Å": 5.38, "binding_that_remains_eV": 0.12, "spare_eV": 0.57, "drift_of_the_total_energy_%_of_the_kick": 4.1}, {"kick_eV": 10.57, "outcome": "InF₂(OH) leaves", "after_fs": 298, "steps_calculated": 199, "highest_rise_of_the_group's_centre_Å": 5.55, "kinetic_energy_along_the_normal_eV": 1.35, "binding_that_remains_eV": 0.14, "spare_eV": 1.09, "drift_of_the_total_energy_%_of_the_kick": 3.6}, {"kick_eV": 13.49, "outcome": "InF₂(OH) leaves", "after_fs": 205, "steps_calculated": 137, "highest_rise_of_the_group's_centre_Å": 5.76, "kinetic_energy_along_the_normal_eV": 3.99, "binding_that_remains_eV": 0.13, "spare_eV": 3.7, "drift_of_the_total_energy_%_of_the_kick": 2.6}], "the_slowest_flight_that_left": {"about": "In r²SCAN, after the kick of 8.904 eV. The rise, the kinetic energy and the pull are along the normal, for the centre of mass of the kicked atoms with any ligands that hung on them, less any that have broken away. Their moment is that within the PAW spheres, which hold only part of it.", "columns": ["fs", "rise_Å", "kinetic_energy_eV", "the_cell's_potential_energy_eV", "pull_back_eV_per_Å", "moment_μB"], "rows": [[14.8, 0.51, 7.41, 1.1, 4.67, 0.0], [31.3, 1.01, 5.61, 1.76, 2.46, 0.0], [50.8, 1.54, 4.44, 3.43, 2.13, 0.0], [71.8, 2.03, 3.28, 4.09, 2.34, 0.0], [95.8, 2.51, 2.16, 5.0, 2.16, 0.0], [128.8, 3.01, 1.16, 5.96, 1.74, 0.0], [172.3, 3.5, 0.7, 6.31, 1.15, 0.0], [242.8, 4.0, 0.16, 6.38, 0.86, 0.0], [350.8, 4.5, 0.22, 6.35, -0.13, 0.0], [440.8, 5.01, 0.32, 6.31, -1.36, 0.0]], "hardest_pull_eV_per_Å": 4.68, "at_a_rise_of_Å": 0.56, "as_InF₂(OH)_comes_clear": {"angle_from_the_normal_deg": 35, "kinetic_energy_of_its_sideways_motion_eV": 0.12, "kinetic_energy_of_its_rotation_and_vibration_eV": 0.76, "kinetic_energy_of_the_slab_eV": 1.65, "largest_move_of_an_atom_of_the_slab_Å": 2.66}}, "tests_of_the_method": {"The frozen removal energy in r²SCAN on a shifted 2×2 mesh": {"eV": 9.44, "difference_eV": 0.02, "difference_%": 0.2}}, "structure": {"about": "In Å, with atoms counted from 0.", "cell": [[10.829, 0.0, 0.0], [0.318, 10.751, 0.0], [0.0, 0.0, 26.1]], "symbols": ["O", "O", "Zn", "Zn", "O", "In", "In", "O", "O", "O", "Zn", "O", "O", "In", "Ga", "Ga", "O", "O", "O", "O", "O", "Zn", "O", "In", "In", "O", "O", "O", "O", "In", "O", "In", "Zn", "O", "Ga", "Zn", "In", "O", "Zn", "O", "O", "H", "H", "O", "H", "H", "O", "H", "H", "In", "O", "O", "O", "O", "Ga", "O", "O", "Zn", "O", "O", "Ga", "O", "O", "O", "O", "Ga", "Ga", "In", "Zn", "O", "Zn", "In", "In", "Ga", "O", "O", "O", "Zn", "O", "O", "O", "O", "H", "H", "H", "F", "F", "H", "F", "H", "F", "O", "O", "Ga", "Zn", "O", "O", "O", "Ga", "Ga", "Ga", "H", "F", "F", "O", "F", "H"], "positions": [[8.868, 9.608, 3.05], [4.489, 2.702, 5.114], [3.717, 7.121, 3.902], [6.086, 3.032, 4.03], [6.423, 4.947, 3.963], [3.377, 4.463, 5.578], [2.622, 1.39, 5.402], [1.716, 3.176, 5.243], [3.888, 10.652, 4.162], [0.259, 7.92, 5.051], [0.766, 6.134, 4.088], [2.601, 5.678, 4.016], [10.501, 5.272, 5.447], [7.698, 0.346, 4.124], [4.83, 9.322, 5.173], [9.493, 8.29, 4.071], [5.386, 7.717, 4.442], [3.435, 8.628, 6.243], [8.09, 4.944, 6.619], [6.345, 10.305, 5.376], [8.415, 7.617, 5.45], [1.709, 9.127, 5.236], [9.246, 10.39, 5.787], [6.727, 6.307, 5.645], [10.23, 7.105, 6.838], [7.258, 2.042, 5.269], [2.184, 5.177, 7.183], [3.678, 0.929, 7.12], [9.913, 2.411, 6.734], [0.573, 3.853, 6.89], [4.987, 5.459, 6.582], [7.68, 9.351, 6.783], [4.381, 7.154, 7.381], [0.994, 0.127, 5.881], [10.218, 0.599, 6.681], [8.079, 2.971, 6.749], [5.629, 1.426, 6.6], [6.286, 7.765, 7.385], [2.419, 8.978, 7.968], [6.467, 2.804, 7.964], [10.09, 6.826, 2.95], [9.985, 6.903, 2.0], [9.552, 5.044, 5.396], [6.706, 1.677, 2.732], [6.159, 1.301, 2.038], [6.772, 5.285, 3.134], [2.513, 8.651, 3.381], [1.832, 8.44, 2.737], [3.297, 10.146, 3.561], [2.275, 5.557, 9.243], [0.593, 8.456, 7.843], [3.23, 7.406, 8.866], [10.457, 5.487, 8.203], [7.173, 5.72, 9.244], [10.265, 9.221, 9.065], [8.78, 8.242, 8.35], [6.556, 0.075, 8.056], [5.688, 4.583, 8.281], [2.764, 10.293, 9.371], [1.361, 2.286, 8.372], [2.874, 1.252, 8.757], [9.911, 0.207, 8.438], [4.194, 4.731, 9.57], [4.259, 1.774, 9.873], [8.831, 3.416, 9.436], [8.703, 5.023, 8.474], [7.124, 7.612, 9.231], [6.502, 1.268, 9.729], [3.881, 8.677, 10.221], [2.626, 8.703, 11.716], [9.613, 1.201, 12.447], [1.569, 2.658, 12.314], [10.346, 1.994, 9.411], [4.572, 3.377, 10.719], [0.311, 1.395, 11.214], [6.455, 10.808, 11.539], [1.46, 6.469, 11.01], [1.699, 10.377, 11.11], [3.514, 3.57, 12.275], [6.384, 3.068, 10.917], [5.719, 8.319, 10.235], [0.769, 4.502, 13.136], [5.621, 11.105, 11.942], [1.829, 7.357, 11.32], [3.25, 8.809, 12.461], [1.222, 3.987, 10.494], [2.639, 0.864, 12.272], [3.454, 4.494, 12.556], [8.498, 1.038, 10.59], [0.135, 4.184, 13.8], [0.242, 1.969, 13.815], [8.088, 8.121, 11.036], [9.968, 7.076, 12.997], [7.977, 3.972, 11.103], [-1.028, 8.836, 12.162], [8.985, -0.401, 13.232], [9.226, 5.395, 11.187], [10.894, 9.329, 10.734], [8.251, 6.679, 12.278], [6.48, 8.946, 11.839], [10.876, 5.788, 11.972], [8.999, -0.49, 14.19], [7.019, 5.247, 12.405], [8.789, 2.996, 12.492], [7.157, 7.862, 13.345], [4.917, 9.039, 12.863], [6.426, 7.565, 13.902]], "held_atoms": [0, 1, 2, 3, 4, 5, 6, 7, 8, 9, 10, 11, 12, 13, 14, 15, 16, 17, 18, 19, 20, 21, 22, 23, 24, 25, 26, 27, 28, 29, 30, 31, 32, 33, 34, 35, 36, 37, 38, 39, 40, 41, 42, 43, 44, 45, 46, 47, 48], "kicked_atoms": [71, 86], "direction_of_the_kick": [0, 0, 1], "moves_of_over_0.2_Å_by_the_end_of_the_trial_at_8.904_eV": {"O 59": [-0.04, 0.13, 0.17], "O 62": [-0.16, -0.17, -0.08], "Zn 68": [0.1, -0.13, 0.26], "O 69": [0.35, 0.47, 0.24], "Zn 70": [-0.36, -0.36, -0.3], "In 71": [-0.92, 1.03, 5.24], "In 72": [0.06, 0.04, 0.21], "O 74": [-0.12, -0.34, 0.12], "O 75": [0.33, -0.19, -0.06], "O 76": [-0.3, -0.16, -0.17], "O 78": [0.48, 0.05, 0.22], "O 81": [0.98, -1.93, 3.02], "H 82": [0.79, 0.04, 0.27], "H 83": [-0.92, -0.09, -0.62], "H 84": [0.4, 0.59, 0.17], "F 85": [-0.25, 0.42, 2.62], "F 86": [-3.44, 3.13, 6.55], "H 87": [-0.38, -1.11, 0.16], "F 88": [-0.07, 0.11, -0.17], "H 89": [1.09, -1.98, 1.63], "F 90": [1.77, 2.79, 4.88], "O 91": [0.12, -0.17, -0.02], "O 92": [-0.03, -0.23, 0.07], "Ga 93": [-0.01, -0.24, 0.0], "Zn 94": [0.2, -0.37, -0.08], "O 95": [-0.05, -0.35, -0.09], "O 96": [0.12, -0.27, 0.0], "O 97": [0.18, -0.44, -0.08], "Ga 98": [0.08, -0.25, -0.09], "Ga 99": [0.21, -0.17, 0.11], "Ga 100": [-0.03, -0.27, 0.21], "H 101": [-0.45, -0.34, -0.17], "F 102": [0.08, -0.24, -0.02], "F 103": [-0.13, -0.29, 0.05], "O 104": [0.14, -0.32, 0.03], "F 105": [0.37, 0.06, 0.31], "H 106": [0.04, -0.38, -0.18]}}, "run_times": ["r²SCAN relaxation in VASP (107 atoms): 946 s on 32 vCPUs (Intel Xeon).", "single point in VASP (r²SCAN), 9 runs (102 to 107 atoms): 107 to 3,330 s each on 32 vCPUs (AMD EPYC, Intel Xeon).", "single points of a free atom or molecule in VASP, in several spin states (r²SCAN), 6 runs (2 to 5 atoms): 52 to 330 s each on 16 vCPUs (AMD EPYC, Intel Xeon).", "a leg of a r²SCAN trajectory in VASP, 28 runs (107 atoms): 272 to 4,865 s each on 32 vCPUs (AMD EPYC, Intel Xeon).", "single points in VASP (r²SCAN, r²SCAN+rVV10, PBEsol, RPBE), 2 runs (105 to 107 atoms): 184 to 3,702 s each on 32 vCPUs (AMD EPYC, Intel Xeon).", "single points of a free atom or molecule in VASP, in several spin states (r²SCAN, r²SCAN+rVV10, PBEsol, RPBE) (2 atoms): 90 s on 16 vCPUs (AMD EPYC).", "r²SCAN single point in VASP, with Bader's charges by critic2 (107 atoms): 149 s on 32 vCPUs (AMD EPYC).", "single points in VASP (r²SCAN, HSE06), 2 runs (105 to 107 atoms): 709 to 3,710 s each on 32 vCPUs (AMD EPYC).", "single points of a free atom or molecule in VASP, in several spin states (r²SCAN, HSE06) (2 atoms): 100 s on 16 vCPUs (Intel Xeon)."]}